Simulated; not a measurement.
{"formula": "Cs2AgBiBr6", "space_group": "Fm-3m", "property": "the elastic constants, and the bulk, shear and Young's moduli", "method": {"name": "small strains, starting from the crystal as relaxed in r²SCAN+D3", "program": "our DFT code", "run_in": "r²SCAN+D3", "as_run": ["Our DFT code strained the relaxed crystal, in r²SCAN+D3."], "in_general": "The cell is strained slightly along each independent direction, its atoms are relaxed, and the elastic constants are read from the stresses, in the ground state's own method and magnetic order. The moduli are Hill's means for a dense polycrystal at 0 K. They say how a perfect crystal gives at first, and nothing of when it yields or breaks. Our DFT code, VASP or ABINIT gives the forces and stresses, and our own scripts fit the constants to them. Outside our DFT code they also relax the atoms, and they correct VASP's stress for its cutoff."}, "notes": ["Our DFT code strained the relaxed crystal, in r²SCAN+D3."], "structure": {"cell": {"a": 11.268}, "sites": [["Cs", "8c", 0.25, 0.25, 0.25], ["Ag", "4a", 0, 0, 0], ["Bi", "4b", 0.5, 0.5, 0.5], ["Br", "24e", 0.2476, 0, 0]], "relaxed_in": "r²SCAN+D3", "starting_structure": "a calculated one from the Materials Project"}, "values": {"bulk_modulus_in_GPa": 27, "shear_modulus_in_GPa": 10, "Young's_modulus_in_GPa": 28}, "notes_on_the_results": {"notes": ["Elastic constants in GPa (atoms relaxed under strains of about 1%): C₁₁ = 46.1, C₁₂ = 16.7, C₄₄ = 8.3.", "A polycrystal, by Hill's mean: bulk modulus 26.5 GPa, shear modulus 10.5 GPa, Young's modulus 27.8 GPa, Poisson's ratio 0.33."]}, "run_times": {"this_calculation": ["Our DFT code, r²SCAN+D3 relaxation in a fixed cell for the elastic constants, 2 runs (10 atoms, 4×4×4 k-mesh): 15 s (4 steps) and 23 s (3 steps) on 16 vCPUs.", "Our DFT code, r²SCAN+D3 relaxation in a fixed cell for the elastic constants (10 atoms, 4×4×4 k-mesh, 2 steps): 17 s on 4 vCPUs (Intel Xeon).", "Together these used 11 vCPU-minutes."]}}